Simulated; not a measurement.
{"formula": "TiNiRhIn", "space_group": "F-43m", "property": "plasma frequency and Fermi velocity", "method": {"name": "r²SCAN", "program": "The DFT code and BoltzTraP2 26.3.1", "known_error": "In our tests on 28 metals, its plasma frequencies missed the measured ones by 13% in the median and were mostly too high, most of all in the magnets Fe and FeSn, at 1.7 and 2.6 times the measured."}, "notes": ["BoltzTraP2 interpolated the bands from 1248 irreducible k-points. The sums over the Fermi surface are at 300 K, without spin–orbit coupling, averaged over magnetic domains. The plasma frequency is Drude's, unscreened. All electrons are taken to have one mean free path λ, which isn't calculated. Correlations that make electrons heavier are left out.", "These are the figures of the magnetic order that is given, and can change much with that order.", "The remaining notes are on the crystal's structure and ground state.", "r²SCAN can give a metal moments that are too large, or that the real one lacks, and can choose the wrong order."], "values": {"plasma_frequency_eV": 1.48, "rms_fermi_velocity_1e5_m_per_s": 1.86, "resistivity_times_mean_free_path_1e-16_ohm_m2": 45.5}, "structure": {"cell": {"a": 6.198}, "sites": [["Ti", "4a", 0, 0, 0], ["Ni", "4c", 0.25, 0.25, 0.25], ["Rh", "4d", 0.75, 0.75, 0.75], ["In", "4b", 0.5, 0.5, 0.5]], "relaxed_in": "r²SCAN", "starting_structure": "a calculated one from the Open Quantum Materials Database"}, "ground_state": {"method": "r²SCAN", "program": "dft", "energy_above_hull_meV_per_atom": 67, "magnetic_order": "antiferromagnetic"}, "notes_on_the_results": {"notes": ["On their own k-mesh, these sums have 0.36 states per eV and atom at the Fermi level."]}, "run_times": {"this_property": ["r²SCAN single point with band energies, 8 runs (8 atoms, 2,048 k-points, spin-polarised): from 45 s (bands at 320 k-points) to 88 s (bands at 624 k-points) on 16 vCPUs (Intel Xeon), summing to 7.6 min.", "BoltzTraP2, band interpolation and Boltzmann transport, 4 runs (8 atoms, 12 bands): from 6 s (88 irreducible k-points) to 14 s (1,248 irreducible k-points) on 4 vCPUs (AMD EPYC), summing to 34 s.", "Together these used 2.1 vCPU-hours."]}}